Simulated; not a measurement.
{"material": "amorphous La₀.₉Y₀.₁O₁.₅ on Si", "family": "amorphous insulators on silicon, germanium and other cubic channels", "design": {"channel": "Si", "host": "La", "guest": "Y", "share": 0.1, "nitrogen": 0}, "what": "one periodic stack of amorphous La₀.₉Y₀.₁O₁.₅ and Si(001), with two interfaces", "formula": "La36Y4O76Si88", "method": "A stack is periodic, with two abrupt interfaces on Si(001), and has no native oxide, interlayer, hydrogen or fixed charge. The insulator has just enough extra anions to take the electrons of the faces' cut bonds. The insulator was melted and quenched between the faces by the learned potential PET-MAD, with every mass set to 25 u, under restraints that keep the channel whole, its back bonds free of anions, the anions apart and the film unpolarised. Then r²SCAN relaxed it for up to about eight steps at one k-point, with the channel's inner planes held, and lined up the two sides by the potentials at their atoms. The insulator's edges are medians over 6 cells of the glass alone, which PET-MAD quenched and r²SCAN relaxed. They are from PBE0 with 1/ε∞ of exact exchange, in one snapshot of PET-MAD's zero-point and 300 K vibrations. The channel's edges are HSE06's at r²SCAN's lattice, with the valence edge raised as spin–orbit coupling raises r²SCAN's. The code is our DFT code, but for the channel's lattice and spin–orbit shift and the glass's ε∞, which are VASP's.", "check_against_measurements": {"summary": "This method failed its check, against internal photoemission from one group on 12 channels and photoemission from seven groups on silicon. Between channels, a change in the insulator's conduction edge over the channel's valence edge was 0.68 eV off (root mean square), where 0.5 was allowed and predicting no change gives 0.70. A change of insulator was 0.69 eV off for electrons, against 0.64, and 0.87 for holes, against 0.92. Without silica, both were about twice as far off as predicting no change. Against internal photoemission, the conduction edges of insulators other than silica lay 0.5 eV too low on silicon, on average, and 0.5 eV too high on germanium. Barriers for holes were 0.7 eV too high on average, and Al₂O₃'s and HfO₂'s on silicon 0.9 to 2.3 eV too high. Nine of the alloy channels weren't compared, SiGe among them. The channel's gap, which the barrier for electrons subtracts, is unchecked, as are the density, the permittivity and the bonds.", "properties": {}}, "caveats": ["The potential feels no long-range field, and it sets where the ions near the interface end up, and so the interface's dipole. Melting eight pairs again in r²SCAN moved their mean barriers by up to 0.7 eV, and the standard errors leave that out.", "A stack has a gap if r²SCAN gives it over 0.3 eV at its one k-point. The others are averaged in, and the mean is unsound if they are the majority.", "By our own rule, a cell is partly crystallised if its cations' strongest Bragg peak is over half a perfect crystal's. Glassy ones have 0.15 to 0.4 of it, and some lie between.", "The hybrid's gaps of these glasses can miss those of real films by about 2 eV either way. Silica's is 9.9 eV against a measured 8.9 (Afanas'ev and Stesmans, 2000)."], "against_photoemission": "This very pair wasn't compared. In the check's AlLaO₃ on Si, the insulator's conduction edge over the channel's valence edge is within 0.1 eV of one group's measured value, and the barrier for holes is 0.36 eV above what follows from that group's gap of the insulator. In the check's LaLuO₃ on Si, the insulator's conduction edge over the channel's valence edge is 0.12 eV below one group's measured value, and the barrier for holes is 0.21 eV above what follows from that group's gap of the insulator. In the check's LaScO₃ on Si, the insulator's conduction edge over the channel's valence edge is 0.18 eV below one group's measured value, and the barrier for holes is within 0.1 eV of what follows from that group's gap of the insulator. This design may miss by another amount.", "this_stack": {"electron_barrier_ev": 1.316, "hole_barrier_ev": 2.691, "r2scan_gap_at_one_k_point_ev": 1.011}, "mean_of_all_stacks": {"electron_barrier_ev": 1.747, "hole_barrier_ev": 2.261, "percent_with_a_gap": 100.0}, "partly_crystallised": false, "strongest_bragg_peak_of_the_cations": 0.439, "mean_atom_of_the_channel_faces": {"bonds_to_insulator_anions": 2.062, "bonds_to_insulator_cations": 0.0, "bonds_along_the_face": 0.0, "share_with_under_four_bonds": 0.0}, "largest_force_left_ev_angstrom": 0.201, "quench_ps": 13.8, "structure_from_learned_potential": {"lattice_angstrom": [[10.88, 0.0, 0.0], [0.0, 10.88, 0.0], [0.0, 0.0, 31.3]], "sites_fractional": [["Si", 0.0213, 0.0104, 0.4313], ["Si", 0.2373, 0.2128, 0.438], ["Si", 0.006, 0.4857, 0.4382], ["Si", 0.2123, 0.7279, 0.4376], ["Si", 0.4872, 0.987, 0.4343], ["Si", 0.7819, 0.2652, 0.4351], ["Si", 0.5232, 0.5155, 0.4403], ["Si", 0.7205, 0.7331, 0.4383], ["Si", 0.131, 0.3639, 0.3946], ["Si", 0.3768, 0.1213, 0.3906], ["Si", 0.128, 0.8706, 0.3893], ["Si", 0.3726, 0.6223, 0.3977], ["Si", 0.6292, 0.3742, 0.3948], ["Si", 0.8788, 0.1228, 0.3905], ["Si", 0.6236, 0.873, 0.3916], ["Si", 0.8709, 0.6178, 0.3966], ["Si", 0.0025, 0.25, 0.3479], ["Si", 0.2513, 0.9987, 0.3468], ["Si", 0.9935, 0.7458, 0.3493], ["Si", 0.252, 0.4967, 0.3507], ["Si", 0.501, 0.2527, 0.3493], ["Si", 0.7501, 0.9976, 0.3483], ["Si", 0.4956, 0.7466, 0.3496], ["Si", 0.7492, 0.4998, 0.3492], ["Si", 0.125, 0.125, 0.3041], ["Si", 0.375, 0.375, 0.3041], ["Si", 0.125, 0.625, 0.3041], ["Si", 0.375, 0.875, 0.3041], ["Si", 0.625, 0.125, 0.3041], ["Si", 0.875, 0.375, 0.3041], ["Si", 0.625, 0.625, 0.3041], ["Si", 0.875, 0.875, 0.3041], ["Si", 0.0, 0.0, 0.2607], ["Si", 0.25, 0.25, 0.2607], ["Si", 0.0, 0.5, 0.2607], ["Si", 0.25, 0.75, 0.2607], ["Si", 0.5, 0.0, 0.2607], ["Si", 0.75, 0.25, 0.2607], ["Si", 0.5, 0.5, 0.2607], ["Si", 0.75, 0.75, 0.2607], ["Si", 0.125, 0.375, 0.2172], ["Si", 0.375, 0.125, 0.2172], ["Si", 0.125, 0.875, 0.2172], ["Si", 0.375, 0.625, 0.2172], ["Si", 0.625, 0.375, 0.2172], ["Si", 0.875, 0.125, 0.2172], ["Si", 0.625, 0.875, 0.2172], ["Si", 0.875, 0.625, 0.2172], ["Si", 0.0, 0.25, 0.1738], ["Si", 0.25, 0.0, 0.1738], ["Si", 0.0, 0.75, 0.1738], ["Si", 0.25, 0.5, 0.1738], ["Si", 0.5, 0.25, 0.1738], ["Si", 0.75, 0.0, 0.1738], ["Si", 0.5, 0.75, 0.1738], ["Si", 0.75, 0.5, 0.1738], ["Si", 0.125, 0.125, 0.1303], ["Si", 0.375, 0.375, 0.1303], ["Si", 0.125, 0.625, 0.1303], ["Si", 0.375, 0.875, 0.1303], ["Si", 0.625, 0.125, 0.1303], ["Si", 0.875, 0.375, 0.1303], ["Si", 0.625, 0.625, 0.1303], ["Si", 0.875, 0.875, 0.1303], ["Si", 0.0027, 0.9992, 0.0869], ["Si", 0.2475, 0.2528, 0.0888], ["Si", 0.0075, 0.4949, 0.0851], ["Si", 0.2549, 0.7454, 0.0855], ["Si", 0.5043, 0.9961, 0.0863], ["Si", 0.7568, 0.2443, 0.086], ["Si", 0.5035, 0.4975, 0.0866], ["Si", 0.7523, 0.7496, 0.0862], ["Si", 0.1375, 0.3723, 0.0393], ["Si", 0.3699, 0.1239, 0.049], ["Si", 0.1335, 0.8782, 0.0441], ["Si", 0.3804, 0.6187, 0.0402], ["Si", 0.6315, 0.3695, 0.0443], ["Si", 0.8872, 0.1256, 0.0405], ["Si", 0.6352, 0.8801, 0.0401], ["Si", 0.8811, 0.6217, 0.0438], ["Si", 0.0351, 0.2263, 0.996], ["Si", 0.2444, 0.0206, 0.0005], ["Si", 0.9915, 0.7681, 0.0037], ["Si", 0.2892, 0.4663, 0.9933], ["Si", 0.4862, 0.2519, 0.0074], ["Si", 0.7879, 0.9831, 0.9953], ["Si", 0.5339, 0.7249, 0.0012], ["Si", 0.7416, 0.5088, 0.0012], ["O", 0.5376, 0.4597, 0.8853], ["La", 0.3053, 0.1572, 0.6038], ["La", 0.1762, 0.7718, 0.8207], ["Y", 0.6146, 0.0586, 0.816], ["La", 0.965, 0.7012, 0.5028], ["O", 0.378, 0.8728, 0.6417], ["O", 0.7762, 0.9799, 0.6001], ["O", 0.9847, 0.862, 0.8209], ["O", 0.1268, 0.6221, 0.7681], ["O", 0.4023, 0.3273, 0.5678], ["O", 0.3046, 0.2529, 0.4827], ["La", 0.76, 0.0068, 0.5204], ["O", 0.4601, 0.0656, 0.8669], ["O", 0.5438, 0.0162, 0.7455], ["La", 0.9531, 0.8921, 0.8996], ["La", 0.6689, 0.598, 0.6989], ["La", 0.3038, 0.1691, 0.823], ["O", 0.5489, 0.0471, 0.4771], ["O", 0.1391, 0.2348, 0.6441], ["La", 0.0096, 0.4577, 0.8015], ["O", 0.3449, 0.7595, 0.7684], ["O", 0.6369, 0.6171, 0.9912], ["O", 0.5416, 0.1637, 0.9702], ["O", 0.9793, 0.2888, 0.9537], ["O", 0.637, 0.7537, 0.7507], ["La", 0.9612, 0.0898, 0.6265], ["O", 0.2096, 0.3608, 0.7922], ["O", 0.1357, 0.116, 0.9833], ["O", 0.5013, 0.2297, 0.7949], ["O", 0.1405, 0.0081, 0.6011], ["O", 0.6341, 0.8754, 0.8588], ["La", 0.2625, 0.4481, 0.5216], ["O", 0.1728, 0.6133, 0.6502], ["La", 0.6504, 0.2625, 0.612], ["O", 0.8729, 0.2933, 0.6166], ["O", 0.6032, 0.7937, 0.5621], ["O", 0.4843, 0.4558, 0.4867], ["O", 0.3124, 0.2907, 0.8817], ["O", 0.0166, 0.8125, 0.562], ["O", 0.8636, 0.5955, 0.756], ["La", 0.8415, 0.3183, 0.7126], ["O", 0.6805, 0.6043, 0.8326], ["La", 0.313, 0.5284, 0.7445], ["La", 0.6421, 0.4015, 0.8102], ["La", 0.0367, 0.4333, 0.6302], ["O", 0.4505, 0.6171, 0.692], ["O", 0.7802, 0.9786, 0.7816], ["O", 0.4451, 0.5214, 0.8011], ["La", 0.8296, 0.7691, 0.611], ["O", 0.3963, 0.3588, 0.9832], ["O", 0.8899, 0.871, 0.986], ["Y", 0.858, 0.2335, 0.8975], ["La", 0.5129, 0.2174, 0.7166], ["O", 0.7571, 0.024, 0.9462], ["O", 0.9103, 0.4046, 0.869], ["La", 0.6685, 0.6202, 0.9063], ["O", 0.7682, 0.7957, 0.4825], ["O", 0.5932, 0.4869, 0.6228], ["O", 0.3476, 0.6245, 0.5665], ["O", 0.8625, 0.6942, 0.8936], ["La", 0.7562, 0.9699, 0.7068], ["Y", 0.5323, 0.2416, 0.5091], ["La", 0.1224, 0.9921, 0.5267], ["La", 0.8062, 0.756, 0.8033], ["O", 0.3274, 0.958, 0.9635], ["O", 0.971, 0.9413, 0.4745], ["O", 0.9463, 0.1186, 0.5441], ["O", 0.1749, 0.0821, 0.774], ["O", 0.8642, 0.5865, 0.6583], ["O", 0.1158, 0.3774, 0.5652], ["O", 0.6419, 0.833, 0.6617], ["La", 0.5055, 0.7304, 0.8151], ["O", 0.8678, 0.2901, 0.7839], ["O", 0.3574, 0.708, 0.8695], ["O", 0.346, 0.3548, 0.6947], ["O", 0.6419, 0.3995, 0.7331], ["O", 0.8871, 0.366, 0.4498], ["O", 0.2431, 0.523, 0.9481], ["La", 0.4257, 0.7983, 0.5144], ["O", 0.3875, 0.8854, 0.4496], ["O", 0.6842, 0.3575, 0.545], ["O", 0.7831, 0.4738, 0.9527], ["O", 0.8363, 0.5987, 0.5533], ["La", 0.1606, 0.2365, 0.7175], ["O", 0.6165, 0.6299, 0.4575], ["La", 0.4519, 0.8409, 0.7094], ["O", 0.106, 0.6196, 0.4372], ["La", 0.9645, 0.0792, 0.7932], ["O", 0.0431, 0.4129, 0.7098], ["O", 0.1277, 0.1096, 0.4528], ["O", 0.1535, 0.8634, 0.89], ["La", 0.9971, 0.5257, 0.9204], ["O", 0.03, 0.4847, 0.4919], ["La", 0.6308, 0.5604, 0.5507], ["La", 0.9048, 0.3306, 0.5307], ["O", 0.1154, 0.5779, 0.8597], ["O", 0.926, 0.8522, 0.6728], ["La", 0.5069, 0.2657, 0.9054], ["O", 0.4765, 0.129, 0.6432], ["O", 0.9564, 0.0921, 0.8682], ["O", 0.0546, 0.7178, 0.9602], ["O", 0.9552, 0.1316, 0.7106], ["La", 0.0104, 0.6647, 0.7057], ["La", 0.2194, 0.7931, 0.6064], ["La", 0.3138, 0.4891, 0.8617], ["O", 0.7036, 0.1719, 0.6842], ["La", 0.3848, 0.5033, 0.6329], ["O", 0.3401, 0.9407, 0.5551], ["La", 0.5463, 0.9631, 0.923], ["La", 0.268, 0.7581, 0.9356], ["O", 0.5033, 0.7615, 0.9512], ["Y", 0.5529, 0.9425, 0.6073], ["O", 0.7402, 0.2059, 0.4812], ["O", 0.2069, 0.7642, 0.4896], ["O", 0.6825, 0.2115, 0.8623], ["O", 0.5924, 0.1133, 0.5598]]}, "structure_after_r2scan": {"lattice_angstrom": [[10.88, 0.0, 0.0], [0.0, 10.88, 0.0], [0.0, 0.0, 31.3]], "sites_fractional": [["Si", 0.0173, 0.0119, 0.4294], ["Si", 0.2296, 0.2194, 0.4362], ["Si", 0.9974, 0.4909, 0.4359], ["Si", 0.2107, 0.7168, 0.4341], ["Si", 0.4777, 0.9847, 0.4332], ["Si", 0.7716, 0.2693, 0.434], ["Si", 0.5167, 0.5203, 0.4367], ["Si", 0.7141, 0.7367, 0.4363], ["Si", 0.1231, 0.3664, 0.3934], ["Si", 0.3717, 0.1244, 0.3906], ["Si", 0.1267, 0.8704, 0.3894], ["Si", 0.3698, 0.6227, 0.3939], ["Si", 0.6239, 0.3766, 0.3929], ["Si", 0.8724, 0.1246, 0.3905], ["Si", 0.6192, 0.8771, 0.3905], ["Si", 0.8638, 0.6219, 0.3953], ["Si", 0.9995, 0.2481, 0.3473], ["Si", 0.2499, 0.9981, 0.3468], ["Si", 0.9925, 0.7462, 0.3489], ["Si", 0.2488, 0.4945, 0.3492], ["Si", 0.4989, 0.2511, 0.3486], ["Si", 0.7489, 0.9977, 0.3475], ["Si", 0.4954, 0.7475, 0.3483], ["Si", 0.7473, 0.4999, 0.3482], ["Si", 0.125, 0.125, 0.3041], ["Si", 0.375, 0.375, 0.3041], ["Si", 0.125, 0.625, 0.3041], ["Si", 0.375, 0.875, 0.3041], ["Si", 0.625, 0.125, 0.3041], ["Si", 0.875, 0.375, 0.3041], ["Si", 0.625, 0.625, 0.3041], ["Si", 0.875, 0.875, 0.3041], ["Si", 0.0, 0.0, 0.2607], ["Si", 0.25, 0.25, 0.2607], ["Si", 0.0, 0.5, 0.2607], ["Si", 0.25, 0.75, 0.2607], ["Si", 0.5, 0.0, 0.2607], ["Si", 0.75, 0.25, 0.2607], ["Si", 0.5, 0.5, 0.2607], ["Si", 0.75, 0.75, 0.2607], ["Si", 0.125, 0.375, 0.2172], ["Si", 0.375, 0.125, 0.2172], ["Si", 0.125, 0.875, 0.2172], ["Si", 0.375, 0.625, 0.2172], ["Si", 0.625, 0.375, 0.2172], ["Si", 0.875, 0.125, 0.2172], ["Si", 0.625, 0.875, 0.2172], ["Si", 0.875, 0.625, 0.2172], ["Si", 0.0, 0.25, 0.1738], ["Si", 0.25, 0.0, 0.1738], ["Si", 0.0, 0.75, 0.1738], ["Si", 0.25, 0.5, 0.1738], ["Si", 0.5, 0.25, 0.1738], ["Si", 0.75, 0.0, 0.1738], ["Si", 0.5, 0.75, 0.1738], ["Si", 0.75, 0.5, 0.1738], ["Si", 0.125, 0.125, 0.1303], ["Si", 0.375, 0.375, 0.1303], ["Si", 0.125, 0.625, 0.1303], ["Si", 0.375, 0.875, 0.1303], ["Si", 0.625, 0.125, 0.1303], ["Si", 0.875, 0.375, 0.1303], ["Si", 0.625, 0.625, 0.1303], ["Si", 0.875, 0.875, 0.1303], ["Si", 0.0002, 0.002, 0.0867], ["Si", 0.2455, 0.2552, 0.0885], ["Si", 0.0045, 0.4976, 0.085], ["Si", 0.2521, 0.7486, 0.0853], ["Si", 0.5009, 0.9993, 0.0864], ["Si", 0.7539, 0.2474, 0.086], ["Si", 0.5006, 0.5007, 0.0865], ["Si", 0.7499, 0.7506, 0.0862], ["Si", 0.1335, 0.376, 0.0393], ["Si", 0.3684, 0.1281, 0.0482], ["Si", 0.1314, 0.8823, 0.0436], ["Si", 0.3764, 0.6226, 0.0399], ["Si", 0.6273, 0.373, 0.0442], ["Si", 0.8831, 0.1296, 0.0405], ["Si", 0.63, 0.8817, 0.0408], ["Si", 0.877, 0.6234, 0.043], ["Si", 0.03, 0.2323, 0.9957], ["Si", 0.2394, 0.0292, 0.9997], ["Si", 0.9855, 0.7738, 0.0042], ["Si", 0.282, 0.4736, 0.993], ["Si", 0.4813, 0.2594, 0.0062], ["Si", 0.7796, 0.986, 0.9971], ["Si", 0.5281, 0.7304, 0.0005], ["Si", 0.7336, 0.5128, 0.0005], ["O", 0.5149, 0.4712, 0.8828], ["La", 0.274, 0.2032, 0.6055], ["La", 0.1537, 0.7962, 0.8217], ["Y", 0.5897, 0.0799, 0.8154], ["La", 0.9566, 0.7145, 0.5025], ["O", 0.3618, 0.8963, 0.6403], ["O", 0.7552, 0.0041, 0.5997], ["O", 0.9616, 0.8881, 0.8222], ["O", 0.1044, 0.6489, 0.7678], ["O", 0.3947, 0.3416, 0.5643], ["O", 0.292, 0.2624, 0.4814], ["La", 0.7311, 0.017, 0.5208], ["O", 0.4382, 0.0796, 0.8656], ["O", 0.524, 0.0451, 0.743], ["La", 0.9343, 0.9111, 0.9021], ["La", 0.6484, 0.6275, 0.7015], ["La", 0.2804, 0.1856, 0.8219], ["O", 0.5302, 0.0425, 0.4781], ["O", 0.1037, 0.2658, 0.6452], ["La", 0.9826, 0.4856, 0.801], ["O", 0.3229, 0.7943, 0.7701], ["O", 0.6314, 0.6228, 0.9898], ["O", 0.5372, 0.1771, 0.9672], ["O", 0.9707, 0.2967, 0.9541], ["O", 0.6098, 0.7837, 0.7515], ["La", 0.9314, 0.1202, 0.6269], ["O", 0.1792, 0.3821, 0.7902], ["O", 0.131, 0.1235, 0.9818], ["O", 0.4756, 0.2511, 0.7944], ["O", 0.1158, 0.0429, 0.6031], ["O", 0.6174, 0.8942, 0.8563], ["La", 0.2535, 0.4754, 0.5183], ["O", 0.1468, 0.6446, 0.649], ["La", 0.6205, 0.2911, 0.609], ["O", 0.8472, 0.3244, 0.6136], ["O", 0.592, 0.8287, 0.5604], ["O", 0.4703, 0.4636, 0.4824], ["O", 0.2843, 0.3059, 0.88], ["O", 0.9976, 0.8364, 0.5605], ["O", 0.8358, 0.6293, 0.7549], ["La", 0.8146, 0.345, 0.7105], ["O", 0.6611, 0.6201, 0.8318], ["La", 0.2874, 0.5512, 0.7427], ["La", 0.6227, 0.4174, 0.81], ["La", 0.0128, 0.4637, 0.6286], ["O", 0.4278, 0.6455, 0.6925], ["O", 0.7584, 0.0057, 0.7814], ["O", 0.4183, 0.5431, 0.799], ["La", 0.8078, 0.7929, 0.6108], ["O", 0.389, 0.3653, 0.9821], ["O", 0.8853, 0.8783, 0.9868], ["Y", 0.8305, 0.2561, 0.902], ["La", 0.4888, 0.2447, 0.7146], ["O", 0.7441, 0.0239, 0.9478], ["O", 0.8877, 0.4195, 0.8694], ["La", 0.6526, 0.6261, 0.9059], ["O", 0.7605, 0.8003, 0.4805], ["O", 0.5714, 0.5117, 0.6194], ["O", 0.3553, 0.6336, 0.5624], ["O", 0.8414, 0.7121, 0.8944], ["La", 0.7371, 0.9983, 0.707], ["Y", 0.5087, 0.2548, 0.5074], ["La", 0.0927, 0.0286, 0.5275], ["La", 0.7811, 0.7848, 0.8063], ["O", 0.3222, 0.9698, 0.9618], ["O", 0.9673, 0.9447, 0.473], ["O", 0.9211, 0.1466, 0.5434], ["O", 0.1431, 0.1051, 0.7746], ["O", 0.8377, 0.6168, 0.6582], ["O", 0.1204, 0.4109, 0.5685], ["O", 0.6248, 0.8588, 0.6619], ["La", 0.482, 0.7464, 0.8155], ["O", 0.8387, 0.3201, 0.7823], ["O", 0.3347, 0.7234, 0.8694], ["O", 0.3177, 0.3774, 0.6922], ["O", 0.6167, 0.4231, 0.7315], ["O", 0.8772, 0.3693, 0.4489], ["O", 0.2338, 0.5319, 0.9479], ["La", 0.4051, 0.8183, 0.5156], ["O", 0.3813, 0.8763, 0.4455], ["O", 0.6629, 0.378, 0.5412], ["O", 0.7697, 0.4734, 0.9515], ["O", 0.8245, 0.6075, 0.5512], ["La", 0.1288, 0.2641, 0.7187], ["O", 0.6119, 0.6317, 0.4543], ["La", 0.4305, 0.8681, 0.7103], ["O", 0.0975, 0.6174, 0.4289], ["La", 0.9367, 0.1084, 0.7977], ["O", 0.0154, 0.4441, 0.7097], ["O", 0.1214, 0.1142, 0.4498], ["O", 0.135, 0.8805, 0.8917], ["La", 0.9817, 0.5393, 0.9203], ["O", 0.0197, 0.4971, 0.4894], ["La", 0.6124, 0.5801, 0.5472], ["La", 0.8787, 0.3565, 0.5299], ["O", 0.0921, 0.5959, 0.8593], ["O", 0.9111, 0.8792, 0.6696], ["La", 0.4782, 0.2784, 0.9042], ["O", 0.4488, 0.1583, 0.6416], ["O", 0.9248, 0.1126, 0.8717], ["O", 0.0447, 0.7249, 0.9597], ["O", 0.9268, 0.1583, 0.7106], ["La", 0.9866, 0.6925, 0.7056], ["La", 0.1863, 0.8349, 0.609], ["La", 0.2904, 0.5049, 0.86], ["O", 0.6798, 0.1959, 0.6805], ["La", 0.3653, 0.5414, 0.6311], ["O", 0.2902, 0.9498, 0.5508], ["La", 0.535, 0.9751, 0.9223], ["La", 0.2537, 0.7709, 0.9358], ["O", 0.4965, 0.77, 0.9505], ["Y", 0.5355, 0.9701, 0.6089], ["O", 0.7178, 0.2146, 0.4791], ["O", 0.2152, 0.7239, 0.487], ["O", 0.6598, 0.2278, 0.8621], ["O", 0.5708, 0.1294, 0.5584]]}, "definitions": "The barrier for holes is the channel's valence edge less the insulator's, and that for electrons is the insulator's conduction edge less the channel's. By our own rule, the glass's valence edge passes over one filled level for every 20 anions, which in oxides usually puts it 0.2 to 0.7 eV under the highest, and with nitrogen can put it further. Its conduction edge passes over up to as many empty levels that are spread over fewer than ten atoms.", "run_times": ["r²SCAN and HSE06 on the channel's crystal in our DFT code (8 atoms): 26 s on 16 vCPUs (Intel Xeon).", "melt, quench and vibrations of the glass with PET-MAD, 6 runs (95 atoms): 1,788 to 1,852 s each on 4 vCPUs (AMD EPYC).", "r²SCAN relaxation of the glass in our DFT code, 6 runs (95 atoms): 297 to 774 s each on 16 vCPUs (AMD EPYC, Intel Xeon).", "levels of the glass in our DFT code, once with HSE06 and twice with dielectric-dependent PBE0, 6 runs (95 atoms): 332 to 578 s each on 16 vCPUs (AMD EPYC, Intel Xeon).", "melt and quench of the insulator on the channel with PET-MAD, 10 runs (204 atoms): 980 to 2,037 s each on 16 vCPUs (AMD EPYC).", "r²SCAN relaxation of the stack in our DFT code, 10 runs (204 atoms): 153 to 421 s each on 16 vCPUs (AMD EPYC, Intel Xeon)."]}